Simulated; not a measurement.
{"material": "amorphous Al₆₀Si₃₂B₈ oxynitride with 50% N", "family": "silicate glasses and oxynitrides", "design": {"base": "Al", "second": "B", "second_percent": 8, "third": "Si", "third_percent": 32, "fourth": null, "fourth_percent": 0, "nitrogen": 50}, "nominal_atomic_percent": {"Al": 25.77, "B": 3.44, "N": 28.52, "O": 28.52, "Si": 13.75}, "method": "One cell of this glass, which learned potentials quenched from the melt and DFT then relaxed. One cell's values scatter about the glass's. Springs kept the hot anions from pairing. So fast a quench leaves more disorder than a real glass has, and the composition may really crystallise or unmix. VASP then calculated the cells in r²SCAN+rVV10 at one k-point, without spin. A learned potential proposes how the ions follow a strain or a field, and directions in which it slides are pinned. That can leave one cell's modulus a fifth too high. The moduli are Voigt's averages, an upper bound. Neighbours are counted within 1.32 times the cation's usual distance to its three nearest anions, and their means are over the cations. The mean bond length averages each kind of bond's median. The formation energy is from the elements' crystals and molecules, with no correction. The electrons' responses are plain r²SCAN's. The spectrum is of independent electrons on a finer mesh, with the empty bands raised by HSE06's shift. Tauc's line is fitted where α is 30,000 to 200,000 per cm, and no gap is given where it ends well below the cells' lowest transitions. The index is at 633 nm, from ε∞ in a finite field, with that spectrum's dispersion.", "check_against_measurements": {"summary": "Against measurements on dense films and bulk glasses of oxides and oxynitrides, this method's mean error, and its root-mean-square error in a change, were: density 1% low and 5% (45 cases); Young's modulus 18% low and 21% (29 cases); index 1% high and 3% (34 cases); dielectric constant κ 3% low and 37% (76 cases); Tauc gap 13% low and 23% (31 cases, and 1 with no value). Over amorphous materials of all sorts, they were 1% high and 2% for 50 bond lengths, and 1% high and 13% for 53 coordination numbers. No formation energy or thermal conductivity was compared.", "properties": {"density": {"bar": "met", "least_change_taken_as_resolved": "12%"}, "Young's modulus": {"bar": "missed, with an error in a change of 21% (23% among films), against a bar of 11% and 64% for predicting no change", "least_change_taken_as_resolved": "26%"}, "refractive index": {"bar": "missed, with an error in a change of 4.1% among films, against a bar of 3.5% and 19% for predicting no change", "least_change_taken_as_resolved": "7%"}, "dielectric constant κ": {"bar": "missed, with an error in a change of 37% (45% among films), against a bar of 15% and 90% for predicting no change", "least_change_taken_as_resolved": "57%"}, "Tauc gap": {"bar": "missed, with an error in a change of 23%, against a bar of 9% and 39% for predicting no change", "least_change_taken_as_resolved": "26%"}, "mean bond length": {"bar": "missed, with an error in a change of 2.7% among films, against a bar of 2% and 22% for predicting no change", "least_change_taken_as_resolved": "4%"}, "mean coordination number": {"bar": "missed, with an error in a change of 13% (15% among films), against a bar of 10% and 69% for predicting no change", "least_change_taken_as_resolved": "17%"}}}, "caution": "Some of these results are doubtful; see the notes after them.", "atoms_in_the_cell": {"Al": 26, "B": 3, "N": 29, "O": 28, "Si": 14}, "density_g_per_cm3": 3.002, "youngs_modulus_gpa": 188.787, "mean_coordination": 4.209, "mean_bond_length_angstrom": 1.795, "formation_energy_ev_per_atom": -2.097, "bulk_modulus_gpa": 135.214, "shear_modulus_gpa": 74.484, "failures": [], "structure_from_the_learned_potential": {"cubic_cell_side_angstrom": 10.319, "positions_angstrom": {"Al": [[8.856, 1.407, 8.162], [8.201, 7.029, 4.32], [5.708, 0.825, 4.697], [2.185, 6.501, 2.14], [10.167, 0.173, 0.745], [8.869, 6.78, 9.493], [0.641, 7.482, 4.144], [0.667, 1.533, 3.922], [2.159, 3.726, 6.03], [7.131, 3.579, 3.863], [6.82, 2.868, 6.744], [0.322, 5.932, 6.804], [5.872, 6.021, 2.649], [7.715, 9.366, 9.91], [4.262, 3.763, 8.454], [4.11, 6.325, 0.274], [1.473, 5.135, 9.468], [1.099, 7.803, 10.005], [10.083, 4.849, 4.33], [2.14, 0.012, 9.206], [5.274, 5.333, 5.753], [6.196, 5.478, 8.334], [5.651, 8.987, 3.03], [8.503, 8.014, 1.798], [5.32, 0.244, 7.961], [8.196, 0.735, 2.952]], "B": [[0.987, 2.597, 0.469], [9.732, 3.5, 6.88], [3.102, 6.304, 5.696]], "N": [[9.506, 0.535, 4.234], [1.018, 8.815, 8.25], [5.581, 4.137, 7.118], [10.13, 2.693, 8.013], [7.931, 2.497, 2.633], [5.77, 8.972, 7.171], [4.364, 6.956, 5.723], [5.618, 4.702, 4.011], [2.055, 0.745, 2.891], [6.831, 7.518, 2.994], [1.518, 9.549, 0.544], [8.369, 8.247, 8.273], [9.276, 0.092, 9.436], [2.242, 6.5, 0.251], [4.19, 9.472, 1.791], [1.871, 6.847, 6.216], [0.377, 4.207, 6.022], [0.117, 6.083, 8.618], [7.004, 1.488, 7.994], [10.303, 1.937, 1.214], [3.215, 4.934, 5.146], [8.05, 8.53, 5.514], [2.065, 1.028, 7.637], [3.035, 9.371, 6.25], [2.415, 3.832, 7.99], [6.181, 0.06, 10.043], [2.29, 1.979, 5.123], [4.755, 5.202, 9.392], [3.963, 5.971, 2.354]], "O": [[9.408, 0.061, 6.918], [4.653, 1.603, 3.615], [7.188, 2.884, 10.274], [6.49, 5.004, 1.413], [4.617, 1.07, 6.421], [8.282, 5.052, 4.007], [1.925, 8.204, 2.894], [1.027, 5.871, 3.363], [4.776, 2.174, 9.161], [8.706, 9.869, 1.617], [4.968, 7.809, 10.241], [0.081, 3.271, 3.414], [9.048, 4.398, 1.118], [3.868, 9.948, 9.198], [6.745, 2.241, 5.111], [7.696, 5.348, 9.392], [4.983, 9.382, 4.631], [1.245, 3.903, 0.375], [3.085, 3.425, 2.908], [9.884, 7.522, 0.52], [9.458, 7.785, 3.248], [0.511, 8.881, 5.46], [1.694, 1.791, 9.854], [7.568, 7.785, 0.315], [8.408, 3.603, 6.618], [9.771, 6.497, 5.313], [6.702, 0.046, 3.387], [6.803, 6.49, 6.93]], "Si": [[7.234, 8.102, 6.95], [2.472, 9.613, 2.062], [2.959, 0.791, 6.275], [4.772, 9.373, 0.18], [6.298, 1.762, 9.566], [1.47, 2.434, 8.303], [9.372, 3.079, 2.065], [3.129, 1.901, 3.519], [9.297, 9.671, 5.374], [4.568, 8.595, 6.002], [1.677, 8.475, 6.65], [3.916, 4.684, 3.543], [9.693, 9.323, 8.195], [7.557, 4.393, 0.445]]}}, "structure_relaxed_by_dft": {"cubic_cell_side_angstrom": 10.31, "positions_angstrom": {"Al": [[8.843, 1.417, 8.146], [8.193, 7.024, 4.326], [5.698, 0.824, 4.691], [2.178, 6.493, 2.137], [10.164, 0.171, 0.744], [8.862, 6.768, 9.484], [0.64, 7.478, 4.142], [0.665, 1.535, 3.911], [2.159, 3.721, 6.027], [7.128, 3.57, 3.86], [6.81, 2.862, 6.737], [0.322, 5.93, 6.804], [5.876, 6.012, 2.655], [7.727, 9.354, 9.924], [4.26, 3.753, 8.454], [4.116, 6.306, 0.287], [1.475, 5.127, 9.462], [1.089, 7.783, 9.989], [10.074, 4.846, 4.328], [2.138, 0.01, 9.2], [5.259, 5.328, 5.746], [6.189, 5.471, 8.325], [5.644, 8.979, 3.025], [8.487, 7.989, 1.798], [5.303, 0.253, 7.965], [8.179, 0.731, 2.931]], "B": [[1.001, 2.587, 0.483], [9.727, 3.5, 6.889], [3.098, 6.305, 5.684]], "N": [[9.494, 0.535, 4.213], [1.023, 8.819, 8.242], [5.565, 4.13, 7.109], [10.128, 2.698, 8.028], [7.916, 2.498, 2.616], [5.758, 8.97, 7.175], [4.363, 6.951, 5.723], [5.613, 4.688, 4.005], [2.056, 0.739, 2.886], [6.833, 7.516, 2.995], [1.513, 9.534, 0.544], [8.367, 8.246, 8.27], [9.279, 0.103, 9.423], [2.246, 6.492, 0.252], [4.187, 9.462, 1.79], [1.863, 6.85, 6.197], [0.376, 4.203, 6.022], [0.128, 6.09, 8.618], [6.995, 1.482, 7.985], [10.296, 1.934, 1.221], [3.216, 4.929, 5.14], [8.037, 8.533, 5.515], [2.07, 1.034, 7.631], [3.027, 9.373, 6.232], [2.414, 3.835, 7.986], [6.18, 0.057, 10.041], [2.287, 1.985, 5.114], [4.763, 5.181, 9.4], [3.967, 5.967, 2.348]], "O": [[9.394, 0.076, 6.907], [4.651, 1.619, 3.611], [7.177, 2.886, 10.263], [6.5, 5.013, 1.416], [4.617, 1.074, 6.412], [8.279, 5.045, 4.001], [1.926, 8.195, 2.898], [1.025, 5.863, 3.366], [4.773, 2.154, 9.14], [8.685, 9.853, 1.595], [4.956, 7.799, 10.231], [0.078, 3.27, 3.413], [9.048, 4.401, 1.111], [3.865, 9.937, 9.187], [6.746, 2.229, 5.105], [7.694, 5.336, 9.371], [4.985, 9.376, 4.63], [1.264, 3.893, 0.375], [3.076, 3.426, 2.897], [9.871, 7.517, 0.521], [9.447, 7.78, 3.247], [0.503, 8.878, 5.455], [1.703, 1.772, 9.854], [7.555, 7.761, 0.309], [8.398, 3.588, 6.626], [9.757, 6.49, 5.315], [6.686, 0.053, 3.368], [6.789, 6.489, 6.93]], "Si": [[7.222, 8.105, 6.954], [2.471, 9.601, 2.055], [2.957, 0.8, 6.265], [4.768, 9.363, 0.18], [6.296, 1.753, 9.559], [1.477, 2.432, 8.308], [9.363, 3.08, 2.062], [3.124, 1.901, 3.507], [9.28, 9.673, 5.362], [4.561, 8.592, 6.002], [1.671, 8.478, 6.639], [3.913, 4.681, 3.534], [9.688, 9.323, 8.184], [7.553, 4.395, 0.438]]}}, "notes_on_the_results": {"known_limit": "Over the 6 cells of amorphous Al₆₀Si₃₂B₈ oxynitride with 50% N, 2 of the 20 B atoms have only two neighbours. The learned potential's fast quench often leaves such atoms, so boron's coordination here, and the properties that depend on it, needn't be a real glass's."}, "run_times": ["melt and quench on the learned potential PET-MAD-S 1.6 (with VASP's single points, to correct its pressure), 6 runs (98 to 100 atoms): 6,327 to 6,947 s each on 4 vCPUs (AMD EPYC).", "r²SCAN+rVV10 relaxation in VASP, 6 runs (98 to 100 atoms): 274 to 588 s each on 16 vCPUs (AMD EPYC).", "r²SCAN response to a field in VASP, 4 runs (98 to 100 atoms): 749 to 913 s each on 16 vCPUs (AMD EPYC).", "r²SCAN+rVV10 force constants in VASP, 4 runs (98 to 100 atoms): 453 to 572 s each on 16 vCPUs (AMD EPYC).", "r²SCAN+rVV10 elastic constants in VASP, 6 runs (98 to 100 atoms): 512 to 801 s each on 16 vCPUs (AMD EPYC, Intel Xeon).", "HSE06 levels in VASP, 4 runs (98 to 100 atoms): 100 to 166 s each on 16 vCPUs (AMD EPYC).", "r²SCAN optical spectrum in VASP, 4 runs (98 to 100 atoms): 390 to 600 s each on 16 vCPUs (AMD EPYC)."]}